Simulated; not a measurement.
{"formula": "HfCoNiZn", "space_group": "F-43m", "property": "Bader charges", "method": {"name": "r²SCAN, with Bader's analysis of the density", "program": "our DFT code", "known_error": "In our tests on over 100 crystals, our DFT code's and VASP's mean charges of an element differed by 0.01 e in the median, and by about 0.3 e at most, in perchlorates, where our DFT code's match a calculation with all the electrons."}, "notes": ["A Bader charge is not an oxidation state: in a salt it's usually smaller, and in an alloy it also counts how the atoms share the space.", "Our own script averages the atoms' charges, and gives any maximum of the density on a bond between two like atoms of a non-metal or metalloid to those atoms.", "Electrons between the atoms, as in an electride, count as an atom's unless the density has a maximum there.", "The values leave out spin–orbit coupling.", "The remaining notes are on the crystal's structure and ground state.", "r²SCAN can give a metal moments that are too large, or that the real one lacks, and can choose the wrong order."], "values": {"mean_charges_e": {"Hf": 1.51, "Co": -0.61, "Ni": -0.84, "Zn": -0.06}, "mean_basin_volumes_Å3": {"Hf": 12.8, "Co": 14.2, "Ni": 14.6, "Zn": 12.8}}, "structure": {"cell": {"a": 6.018}, "sites": [["Hf", "4a", 0, 0, 0], ["Co", "4c", 0.25, 0.25, 0.25], ["Ni", "4d", 0.75, 0.75, 0.75], ["Zn", "4b", 0.5, 0.5, 0.5]], "relaxed_in": "r²SCAN", "starting_structure": "a calculated one from the Open Quantum Materials Database"}, "ground_state": {"method": "r²SCAN", "program": "our DFT code", "energy_above_hull_meV_per_atom": 0, "magnetic_order": "antiferromagnetic"}, "run_times": {"this_property": ["Our DFT code, r²SCAN single point with Bader charges (8 atoms, 768 k-points, spin-polarised): 3.0 min on 4 vCPUs (AMD EPYC)."]}}